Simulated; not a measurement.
{"formula": "HgIn2Te4", "space_group": "I-4", "property": "relaxed structure and ground state", "method": {"name": "MS2", "program": "VASP 6.6.1", "in_general": "The crystal is relaxed with density functional theory in VASP, a plane-wave PAW code, using MS2, a meta-GGA functional, with spin. DFT starts from a learned potential's guess (PET-MAD or PET-OMat) where that lies near the starting structure, and from the starting structure too where the guess goes far. A few collinear magnetic orders are tried wherever a moment survives, and the relaxation keeps the starting symmetry unless such an order lowers it. All this is at 0 K, for perfectly ordered crystals, without zero-point energy, spin–orbit coupling, a Hubbard U or long-range dispersion forces. VASP gives the energies, forces and stresses, and our own optimiser moves the atoms and the cell, with the stress corrected for the finite cutoff. In our tests, runs on one structure settled in states up to 0.17 eV per atom apart, and volumes were up to 8% too small.", "caveats": ["Spin–orbit coupling, which is left out, may narrow this gap. In our tests on 257 tellurides, pooled over methods from PBE and r²SCAN to hybrids and G₀W₀, it took 0.2 eV off the gap in the median, and up to 0.6.", "Two orderings of Hg and In have been reported. This is the one in I-4, and the one in I-42m is calculated apart."]}, "structure": {"cell": {"a": 6.288, "c": 12.47}, "sites": [["Hg", "2a", 0, 0, 0], ["In", "2b", 0, 0, 0.5], ["In", "2c", 0, 0.5, 0.25], ["Te", "8g", 0.2248, 0.2728, 0.6372]], "relaxed_in": "MS2", "starting_structure": "a measured one from the Crystallography Open Database", "before_relaxation": {"space_group": "I-4", "cell": {"a": 6.186, "c": 12.37}, "sites": [["Hg", "2a", 0, 0, 0], ["In", "2b", 0, 0, 0.5], ["In", "2c", 0, 0.5, 0.25], ["Te", "8g", 0.23, 0.27, 0.635]]}}, "values": {"volume_Å3_per_atom": 35.22, "density_g_per_cm3": 6.33, "formation_energy_eV_per_atom": -0.285, "band_gap_eV": 0.81, "least_direct_gap_eV": 0.81, "magnetic_order": "none"}, "measured": ["Measured at an unlisted temperature: a = 6.186 Å and c = 12.370 Å (Hahn et al., Zeitschrift für anorganische und allgemeine Chemie 279, 241, 1955; COD 1537380). The relaxed volume is 4.2% larger. In the measured cell, the relaxed fractional coordinates put every atom within 0.05 Å of its measured place."], "notes_on_the_results": {"notes": ["Relaxed HgIn₂Te₄: space group I-4, 7 atoms in the primitive cell, 35.22 Å³ per atom, 6.33 g/cm³", "Neighbours: Hg has 4 Te at 2.82 Å [HgTe₄ tetrahedron, angles 105 to 112°]. In1 has 4 Te at 2.81 Å [InTe₄ tetrahedron, angles 105 to 112°]. In2 has 4 Te at 2.81 Å [InTe₄ tetrahedron, angles 104 to 120°]. Te has 2 In at 2.81 Å and 1 Hg at 2.82 Å.", "Formation energy: −0.285 eV per atom, from solid Hg (space group R-3m), tetragonal In (space group I4/mmm) and trigonal Te (space group P3_121).", "Magnetism: no moments survive from a start with parallel spins.", "Band gap (MS2): 0.81 eV, direct, at Γ. Spin–orbit coupling, which is left out, may narrow this gap. In our tests on 257 tellurides, pooled over methods from PBE and r²SCAN to hybrids and G₀W₀, it took 0.2 eV off the gap in the median, and up to 0.6."]}, "run_times": {"this_calculation": ["VASP, MS2 single point, 2 runs (7 atoms): 2.4 min (16 k-points, spin-polarised, light settings) and 5.5 min (128 k-points) on 4 vCPUs.", "The learned potential PET-OMat, finite-difference Hessian to precondition DFT's relaxation, 2 runs (7 atoms): 8 to 11 s each on 4 vCPUs (Intel Xeon).", "VASP, MS2 relaxation, 2 runs (7 atoms, 3 steps): 2.3 min (36 k-points) and 4.4 min (75 k-points) on 16 vCPUs (AMD EPYC).", "VASP, MS2 single point with band energies (7 atoms, 75 k-points, bands at 83 k-points): 4.4 min on 16 vCPUs (AMD EPYC).", "Together these used 3.5 vCPU-hours."]}}